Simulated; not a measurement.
{"formula": "SrPtH2Cl8", "space_group": "P-1", "property": "refractive index and optical absorption", "method": {"name": "r²SCAN+rVV10 by independent particles, moved to HSE06's gap, without excitons, local fields, phonons or spin–orbit coupling", "program": "dft", "known_error": "In our tests on 54 crystals with direct gaps over 1.2 eV, it missed the refractive index measured below the gap by 3% on average, while Abbe numbers were about a quarter too high, and absorption near the edge was often only half the measured."}, "notes": ["Local fields would lower the index and the absorption most for light polarised perpendicular to its chains. If p, d or f levels of Pt form a band edge, spin–orbit coupling mixes them, which can brighten a weak or forbidden transition, though not one that parity forbids, and can shrink the spread between polarisations.", "If this gap lies between the filled and the empty d levels of Pt, excitations within that shell can absorb light far below it.", "The onsets share the error of HSE06's gap. We have no test on such crystals, and in our tests on nine compounds of Pd, Pt or Ir without moments, none an oxide, fluoride or chloride, HSE06 missed the measured gap by 0.3 eV on average, either way.", "Coordinates of k are in the reciprocal axes of the conventional cell.", "The remaining notes are on the crystal's structure and ground state.", "In our tests on compounds of Rh, Ir, Pd, Pt or Au with oxygen or a halogen, the gap in r²SCAN+rVV10 was typically 30 to 50% narrower than HSE06's, which may itself be too wide."], "structure": {"cell": {"a": 6.198, "b": 6.316, "c": 7.918, "alpha": 84.7, "beta": 70.32, "gamma": 77.93}, "sites": [["Sr", "1a", 0, 0, 0], ["Pt", "1b", 0, 0, 0.5], ["H", "2i", 0.2666, 0.6041, 0.7197], ["Cl", "2i", 0.2228, 0.1317, 0.6377], ["Cl", "2i", 0.2319, 0.6564, 0.4879], ["Cl", "2i", 0.2582, 0.0889, 0.2223], ["Cl", "2i", 0.2865, 0.5673, 0.8868]], "relaxed_in": "r²SCAN+rVV10", "starting_structure": "a calculated one from the Alexandria database"}, "values": {"refractive_index_at_long_wavelengths": 1.89, "electronic_permittivity": 3.56, "refractive_index_at_589_nm": 1.95, "refractive_index_at_589_nm_by_polarisation": {"at 33° from a": 1.92, "at 33° from b": 1.94, "at 22° from c": 2.01}, "birefringence_at_long_wavelengths": 0.095, "birefringence_at_589_nm": 0.096, "abbe_number": 16, "onset_of_direct_absorption_at_1_per_μm_eV": 3.31, "onset_above_band_gap_eV": 0.27, "onset_of_direct_absorption_at_10_per_μm_eV": 3.97, "direct_absorption_at_589_nm_per_μm": 0, "efficiency_of_an_ideal_solar_cell_0.5_μm_thick_by_direct_absorption_percent": 2.1}, "ground_state": {"method": "r²SCAN+rVV10", "program": "dft", "energy_above_hull_meV_per_atom": 49, "magnetic_order": "none"}, "notes_on_the_results": {"notes": ["Every transition is moved up by 1.10 eV, which makes the least direct gap 3.23 eV, as in HSE06. The band gap in HSE06 is 3.05 eV, and without phonons nothing is absorbed between the two.", "The transition across r²SCAN+rVV10's least direct gap, at a point near k = (0.19, 0.54, 0.22), is weak: its Kane energy 2|p|²/m is 0.03 eV, as a mean over polarisations. The first transition at that point whose mean Kane energy is 1 eV or more lies 2.98 eV higher.", "Some polarisation reaches 1 per μm at 3.24 eV, and at 3.62 eV all of them do, a spread of 0.38 eV. The first polarisation lies at 40° from a and the last at 32° from c, 80° apart.", "Up to 10 eV, the mean ε₂, smoothed by 0.1 eV, has peaks of 2.7 at 4.6 eV, 5.1 at 6.4 eV and 2.6 at 8.5 eV.", "Sunlight (AM1.5G) offers 1.6 mA/cm² above the band gap of 3.05 eV, of which a film 500 nm thick on a mirror, with no reflection at its front, absorbs 0.8 by direct transitions. With only the radiative loss of a perfect absorber with that gap, a film's efficiency would be 2.1%."]}, "run_times": {"this_property": ["HSE06 single point with band energies (12 atoms, 45 k-points, bands at 10 k-points): 36 s on 16 vCPUs (AMD EPYC).", "r²SCAN+rVV10 single point with independent-particle optics (12 atoms, 72 k-points, 36-point k-mesh for the optics, 106 bands, k·p interpolation between the k-points): 40 s on 16 vCPUs (Intel Xeon).", "r²SCAN+rVV10 single point with independent-particle optics (12 atoms, 72 k-points, 1 k-point for the optics, 31 empty bands): 18 s on 16 vCPUs (Intel Xeon).", "Together these used 25 vCPU-minutes."]}}